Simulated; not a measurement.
{"formula": "Pb2O3", "space_group": "P2_1/c", "property": "relaxed structure and ground state", "method": {"name": "PBE+D3", "program": "dft", "in_general": "The crystal is relaxed with density functional theory in a plane-wave PAW code, using PBE+D3, with spin. That is PBE, a GGA functional, with the D3(BJ) correction for dispersion forces. DFT starts from a learned potential's guess (PET-MAD or PET-OMat) where that lies near the starting structure, and from the starting structure too where the guess goes far. A few collinear magnetic orders are tried wherever a moment survives, and the relaxation keeps the starting symmetry unless such an order lowers it. All this is at 0 K, for perfectly ordered crystals, without zero-point energy, spin–orbit coupling or a Hubbard U.", "caveats": ["Spin–orbit coupling, which is left out, may narrow or close this gap. In our tests on 186 insulators with lead, pooled over methods from PBE and r²SCAN to hybrids and G₀W₀, it took 0.3 eV off the gap in the median, and up to 1.4."]}, "structure": {"cell": {"a": 7.622, "b": 5.709, "c": 7.867, "beta": 112.87}, "sites": [["Pb", "4e", 0.0903, 0.2459, 0.1169], ["Pb", "4e", 0.3883, 0.7407, 0.8579], ["O", "4e", 0.0727, 0.0635, 0.3618], ["O", "4e", 0.1912, 0.593, 0.5499], ["O", "4e", 0.3714, 0.1279, 0.7691]], "relaxed_in": "PBE+D3", "starting_structure": "a calculated one from the Materials Project", "before_relaxation": {"space_group": "P2_1/c", "cell": {"a": 7.601, "b": 5.681, "c": 7.851, "beta": 112.93}, "sites": [["Pb", "4e", 0.0886, 0.2456, 0.1171], ["Pb", "4e", 0.3877, 0.7417, 0.8539], ["O", "4e", 0.0663, 0.0675, 0.3596], ["O", "4e", 0.1906, 0.5912, 0.5504], ["O", "4e", 0.3687, 0.1269, 0.7651]]}}, "values": {"volume_Å3_per_atom": 15.77, "density_g_per_cm3": 9.74, "formation_energy_eV_per_atom": -1.008, "band_gap_eV": 1.11, "least_direct_gap_eV": 1.16, "magnetic_order": "none"}, "notes_on_the_results": {"notes": ["Relaxed Pb₂O₃: space group P2_1/c, 20 atoms in the primitive cell, 15.77 Å³ per atom, 9.74 g/cm³", "Neighbours: Pb1 has 6 O at 2.13 to 2.24 Å [PbO₆ octahedron, angles 80 to 99°]. Pb2 has 6 O at 2.31 to 2.98 Å [1 more O at 3.44 Å]. O1 has 4 Pb (3 at 2.24 and 1 at 2.98 Å). O2 has 4 Pb at 2.21 to 2.68 Å. O3 has 4 Pb (3 at 2.13 to 2.49 and 1 at 2.89 Å). The shortest Pb–Pb distance is 3.35 Å.", "Formation energy: −1.008 eV per atom, from fcc Pb (space group Fm-3m) and O₂ molecules.", "Magnetism: no moments survive from a start with parallel spins.", "Band gap (PBE+D3): 1.11 eV, indirect, from a point near k = (0, 0.22, 0) to the zone-boundary point k = (0.5, 0, 0). The least direct gap is 1.16 eV, at the zone-boundary point k = (0.5, 0, 0). Spin–orbit coupling, which is left out, may narrow or close this gap. In our tests on 186 insulators with lead, pooled over methods from PBE and r²SCAN to hybrids and G₀W₀, it took 0.3 eV off the gap in the median, and up to 1.4. Here k is in the reciprocal axes of the conventional cell."]}, "run_times": {"this_calculation": ["PBE+D3 single point, 2 runs (20 atoms): 18 s (36 k-points, spin-polarised) and 27 s (120 k-points) on 4 vCPUs (AMD EPYC).", "PBE+D3 relaxation (20 atoms, 36 k-points, 9 steps): 6 s on 16 vCPUs (AMD EPYC).", "PBE+D3 single point with band energies, 2 runs (20 atoms, 36 k-points): 9 s (bands at 71 k-points) and 12 s (bands at 94 k-points) on 16 vCPUs.", "PBE+D3 single point with band energies (20 atoms, 36 k-points, bands at 27 k-points): 27 s on 4 vCPUs (AMD EPYC).", "s-dftd3, D3 dispersion energies at several volumes (20 atoms): 1 s on 4 vCPUs (Intel Xeon).", "Together these used 12 vCPU-minutes."]}}